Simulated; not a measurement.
{"formula": "Pd6ZnAl5", "space_group": "Immm", "property": "orbital make-up of the electronic states", "method": {"name": "r²SCAN, with Löwdin's projections of the states", "program": "our DFT code", "known_error": "In our tests on 61 crystals, our DFT code and VASP agreed within 0.05 eV on a centre and 1 point on a share nine times in ten, but another choice of orbitals often changes a share by 10 to 60% of itself, and typically moves a centre by 0.1 eV, or by 0.3 for an early metal's d and 0.7 for a metal's p."}, "notes": ["Our DFT code projects the states on free atoms' orbitals, made orthogonal by Löwdin's method, and our own script averages over energy, so counts and shares are approximate.", "A shell's centre is the mean energy of the middle 80% of its filled states, over all its element's atoms, and its marks are the means around their 10% and 90% points. Its count includes its share of the bonds, so a formally empty shell has one too.", "In our tests against measurement (in arXiv:1505.05245 and arXiv:2007.11150), r²SCAN put the d states of Zn and Cd 1.6 to 3.2 eV too high.", "Energies are from the Fermi level, and states are counted down to −12 eV, or −17 for Zn 3d and Al 3p. A shell may have gaps between its marks, so its centre is a mean and needn't be a level. Weight in a distant band can pull a mark far out, and the centre too.", "Densities of states are of both spins, and are converged to about 5%, except beside narrow peaks and in dips. Those at the Fermi level are averaged over about 0.1 eV, so beside a steep edge they take in its tail.", "The rest of the states lies in shells that aren't named, such as most elements' outer s, or in no orbital, as between the atoms. Most metals' empty p shells aren't projected on, so their neighbours' counts and shares take in part of that weight."], "values": {"filled_shells": {"Pd 4d": {"electrons_per_atom": 9.4, "centre_eV": -3.99, "lower_mark_eV": -6.0, "upper_mark_eV": -2.3}, "Zn 3d": {"electrons_per_atom": 10.0, "centre_eV": -7.71, "lower_mark_eV": -8.0, "upper_mark_eV": -6.7}, "Al 3p": {"electrons_per_atom": 2.2, "centre_eV": -4.24, "lower_mark_eV": -7.9, "upper_mark_eV": -0.6}}, "states_at_the_fermi_level_per_eV_per_atom": 0.3, "mean_states_per_eV_per_atom_in_ranges_from_the_fermi_level": {"−1.5 to 0 eV": 0.36, "−0.3 to 0 eV": 0.34, "0 to 0.3 eV": 0.29, "0 to 1.5 eV": 0.24}, "shares_at_the_fermi_level_percent": {"Al 3p": 44, "Pd 4d": 33, "the rest": 22}, "states_at_the_fermi_level_per_eV_per_atom_of_its_element": {"Pd 4d": 0.2, "Zn 3d": 0.007, "Al 3p": 0.32}}, "structure": {"cell": {"a": 4.306, "b": 6.103, "c": 12.924}, "sites": [["Pd", "4g", 0, 0.2546, 0], ["Pd", "8l", 0, 0.2476, 0.3312], ["Zn", "2b", 0, 0.5, 0.5], ["Al", "2c", 0.5, 0.5, 0], ["Al", "4i", 0, 0, 0.1652], ["Al", "4j", 0.5, 0, 0.3334]], "relaxed_in": "r²SCAN", "starting_structure": "a calculated one from the Alexandria database"}, "ground_state": {"method": "r²SCAN", "program": "our DFT code", "energy_above_hull_meV_per_atom": 25, "magnetic_order": "none"}, "notes_on_the_results": {"notes": ["Within 1.5 eV of the Fermi level the density of states, per eV and atom and averaged over about 0.1 eV, is highest (0.59) at −0.90 eV. It stays above half of that from −1.13 to +0.13 eV. Within 1.5 eV of the Fermi level it is lowest (0.15) at the lower end of that range."]}, "run_times": {"this_property": ["Our DFT code, r²SCAN single point with density of states (12 atoms, 9×9×9 k-mesh, 16×16×16 k-mesh for the density of states): 50 s on 16 vCPUs (AMD EPYC)."]}}